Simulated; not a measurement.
{"formula": "C18H12MnNO7", "space_group": "P-1", "property": "Bader charges", "method": {"name": "r²SCAN+rVV10, with Bader's analysis of the density", "program": "our DFT code", "known_error": "In our tests on over 100 crystals, our DFT code's and VASP's mean charges of an element differed by 0.01 e in the median, and by about 0.3 e at most, in perchlorates, where our DFT code's match a calculation with all the electrons."}, "notes": ["Sites are numbered by element in the order of the structure's list, and are given only where an element's atoms differ by 0.05 e or more.", "A Bader charge is not an oxidation state: in a salt it's usually smaller, and in an alloy it also counts how the atoms share the space.", "Our own script averages the atoms' charges, and gives any maximum of the density on a bond between two like atoms of a non-metal or metalloid to those atoms.", "The remaining notes are on the crystal's structure and ground state.", "In a crystal of molecules, the gap in r²SCAN+rVV10 was typically 35 to 45% narrower than by G₀W₀ in our tests."], "structure": {"cell": {"a": 6.854, "b": 11.171, "c": 11.816, "alpha": 67.86, "beta": 84.17, "gamma": 87.78}, "sites": [["N", "2i", 0.2363, 0.1718, 0.0445], ["H", "2i", -0.0166, 0.3821, 0.6181], ["H", "2i", 0.0946, 0.6132, 0.1807], ["H", "2i", 0.0953, 0.776, 0.6112], ["H", "2i", 0.1801, 0.3638, 0.7102], ["H", "2i", 0.252, 0.5473, 0.0189], ["H", "2i", 0.2914, 0.017, 0.991], ["H", "2i", 0.3999, 0.4761, 0.8925], ["H", "2i", 0.3876, 0.3153, 0.3558], ["H", "2i", 0.4115, 0.6637, 0.5676], ["H", "2i", 0.4459, 0.6232, 0.2492], ["H", "2i", 0.4838, 0.1788, 0.4728], ["H", "2i", 0.4958, 0.1406, 0.8005], ["Mn", "2i", 0.0681, 0.0724, 0.2065], ["C", "2i", 0.0099, 0.5795, 0.7057], ["C", "2i", 0.0176, 0.7086, 0.694], ["C", "2i", 0.0716, 0.2523, 0.215], ["C", "2i", 0.0727, 0.9234, 0.1808], ["C", "2i", 0.0745, 0.9955, 0.6487], ["C", "2i", 0.0876, 0.5133, 0.1906], ["C", "2i", 0.1238, 0.4227, 0.6231], ["C", "2i", 0.1548, 0.8619, 0.8674], ["C", "2i", 0.1722, 0.3457, 0.1107], ["C", "2i", 0.1779, 0.4746, 0.0996], ["C", "2i", 0.2649, 0.2994, 0.0191], ["C", "2i", 0.2664, 0.4191, 0.5185], ["C", "2i", 0.2942, 0.0458, 0.2832], ["C", "2i", 0.3191, 0.1188, 0.9666], ["C", "2i", 0.379, 0.3743, 0.9125], ["C", "2i", 0.4342, 0.188, 0.8607], ["C", "2i", 0.4553, 0.2818, 0.4421], ["C", "2i", 0.4657, 0.3188, 0.8334], ["O", "2i", 0.0741, 0.828, 0.164], ["O", "2i", 0.1026, 0.5536, 0.6103], ["O", "2i", 0.1658, 0.0354, 0.5552], ["O", "2i", 0.2954, 0.8156, 0.91], ["O", "2i", 0.3196, 0.2979, 0.5374], ["O", "2i", 0.3222, 0.5126, 0.4297], ["O", "2i", 0.4359, 0.0337, 0.3299]], "relaxed_in": "r²SCAN+rVV10", "starting_structure": "a measured one from the Crystallography Open Database"}, "values": {"mean_charges_e": {"N": -1.3, "H": 0.08, "Mn": 1.15, "C": 0.42, "O": -1.2}, "charges_of_unlike_sites_e": {"H1": 0.11, "H2": 0.08, "H3": 0.05, "H4": 0.08, "H5": 0.05, "H6": 0.07, "H7": 0.07, "H8": 0.06, "H9": 0.08, "H10": 0.14, "H11": 0.07, "H12": 0.07, "C1": 0.48, "C2": -0.02, "C3": -0.2, "C4": 0.91, "C5": 0.97, "C6": -0.02, "C7": 0.47, "C8": 1.0, "C9": -0.01, "C10": -0.04, "C11": 0.48, "C12": 1.69, "C13": 1.01, "C14": 0.52, "C15": -0.02, "C16": -0.01, "C17": 0.4, "C18": -0.03, "O1": -1.23, "O2": -1.16, "O3": -1.2, "O4": -1.21, "O5": -1.15, "O6": -1.24, "O7": -1.2}, "mean_basin_volumes_Å3": {"N": 12.0, "H": 6.3, "Mn": 8.0, "C": 9.9, "O": 17.7}}, "ground_state": {"method": "r²SCAN+rVV10", "program": "our DFT code", "energy_above_hull_meV_per_atom": 301, "magnetic_order": "none"}, "notes_on_the_results": {"notes": ["The basins leave out 5% of the cell, where the density is under 0.001 electrons per bohr³."]}, "run_times": {"this_property": ["Our DFT code, r²SCAN+rVV10 single point with Bader charges (78 atoms, 54 k-points): 77 s on 16 vCPUs (Intel Xeon)."]}}